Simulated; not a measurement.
{"film": "amorphous Al₂O₃", "guest": "Zn", "method": "Plane-wave PAW DFT in our DFT code, at Γ, in fixed periodic cells with one added atom of the guest. Many starts were proposed by a learned potential, and r²SCAN found every structure here, with a cutoff of 330 eV, coarse grids and a held total spin. Energies are single points at those structures, with a free spin and the program's search for lower electronic states, in r²SCAN, r²SCAN+rVV10 and PBEsol at 570 eV, and in HSE06 and DD-PBE0 at 510 eV. (The cutoffs are smooth, and the program's warnings quote their upper ends, 10% higher.) Another method may prefer another site, spin or path than r²SCAN's. DD-PBE0 is PBE0 with 1/ε∞ of exact exchange, here 0.36. A full shell with a wide gap was tested for a magnetic state only in r²SCAN. There is no spin–orbit coupling, and no thermal or zero-point term. A cell's highest filled and lowest empty Kohn–Sham levels are given where they lie at the guest, shifted for its images, which can put them outside the gap.", "cells": "The film is modelled by 6 periodic cells, with no surface, which were chosen from 8 for a low energy and a wide gap. First the learned potential PET-MAD-S 1.6 quenched them from the melt at a median rate of about 60 K/ps, with springs to keep hot anions from pairing. r²SCAN, in an earlier build of our DFT code, then aged each by keeping whichever of over 100 local disturbances lowered it, and r²SCAN+rVV10 relaxed it to zero stress. This record uses 4 of them.", "check_against_measurements": "We found no measured energy of solution or charge level to check these against. Ten ions' bonds in silica, two silicate glasses and As₂Se₃ were a mean of 3.7% from those in X-ray absorption, and mostly too long, which missed our mark of 3%. The measured ions have compensating charges nearby, which these lack, and six are in a glass of another composition.", "known_errors": "Cells scatter by a median 0.14 eV, and in 10 trials another seed's first search moved the stablest energy by a mean of 0.15 eV (each about 6% of a typical one), and at worst by 0.65 eV. In cells four times as large, 9 energies at charge +1 moved by a mean of 0.02 eV (about 1%), 16 at +2 by 0.10 eV (2%), and 10 at higher charges by 0.25 eV (5%), and at worst by 0.53 eV. About a tenth of charged sites have a potential that is centred away from the guest, and can be further off. VASP's r²SCAN, at the same structures, differed from 21 energies of solution by a mean of 0.04 eV (1.5%). A search twice as hard found a site over 0.1 eV lower for 16 of 81 charges, and ended that much higher for 3. Real films have rarer and deeper sites, and other defects, than a few small cells do, and their density may differ.", "film_alone": {"atoms_in_a_cell": {"Al": 44, "O": 66}, "density_g_per_cm3": 3.18, "r²SCAN_permittivity_at_Γ_as_a_median_of_three_cells": {"static": 7.99, "optical": 2.79}, "gap_at_Γ_eV": {"r²SCAN": 4.46, "r²SCAN+rVV10": 4.38, "PBEsol": 3.7, "HSE06": 5.53, "DD-PBE0": 7.41}}, "definitions": "An energy of solution is that of moving one atom from its own crystal (hcp Zn, relaxed in each semilocal method on a dense mesh), or from the vacuum, to the lowest site found in a cell. Any electrons go to or from the middle of that method's gap. A real contact sets another Fermi level, and each eV higher adds the charge × 1 eV, so a negative energy needn't mean that the metal dissolves. A charge is the whole cell's, and needn't be the guest's oxidation state. Its images are corrected by Kumagai and Oba's scheme. Charges from 0 to +2 were tried. A learned potential relaxed over 100 starts in a cell, in its voids and its bonds, and at each charge r²SCAN relaxed the lowest few and some others. In cell 1 r²SCAN also started from low sites found there for Pb, Sb and In. In cell 2 r²SCAN also started from low sites found there for Ga, Co and Ta. In cell 3 r²SCAN also started from low sites found there for Mo, Ge and V. In cell 4 r²SCAN also started from low sites found there for Zr, Pd and Ni. The guest replaces no atom, so a slow reaction with the film could end lower. A charge has values only if r²SCAN leaves no loose electron, hole or spin in the film in at least half of the cells, though the film's own bonds may take up or give a pair of electrons. A level under 0 or over the gap lies in a band. Two of the film's atoms count as bonded up to 0.33 Å over their covalent radii's sum, unless both are Si, Ge, B or P and they share two or more N, O or C neighbours. A bond is listed as broken or made only if their distance also changes by over 0.5 Å, and a metal's contacts with metals, Si or Ge aren't listed.", "methods_agree_on": {"the_sign_from_its_crystal": true, "the_sign_from_the_free_atom": true}, "doubts": ["Some of these results are doubtful; see the notes after them."], "notes_on_the_results": {"doubts": ["At charge 0, the cells' sites rank quite differently in PBEsol and DD-PBE0 than in r²SCAN, so the mean there is probably too high, and its levels unsure.", "At charge +1 in cell 2, in r²SCAN, r²SCAN+rVV10, PBEsol, HSE06 and DD-PBE0, an electron lies in the film, away from the guest.", "At charge +1 in cell 2, the program questions the state or energy in HSE06 and DD-PBE0 (gap_may_close).", "At charge +1 in cell 2, a site that was lower only by the film's own settling was passed over.", "At charge +1 in cell 3, in r²SCAN, r²SCAN+rVV10, PBEsol, HSE06 and DD-PBE0, an electron lies in the film, away from the guest.", "At charge +1, the cells' sites rank quite differently in PBEsol and DD-PBE0 than in r²SCAN, so the mean there is probably too high, and its levels unsure.", "At charge +2 in cell 2, a site that was lower only by the film's own settling was passed over.", "At charge +2, the cells' sites rank quite differently in DD-PBE0 than in r²SCAN, so the mean there is probably too high, and its levels unsure."]}, "run_times": ["the guest's starting places, by geometry alone, 4 runs: 5 s each on 4 vCPUs (AMD EPYC).", "relaxations with a learned potential, and not DFT, 24 runs (111 atoms): 7 to 18 s each on one shared H100.", "relaxations at each charge, in r²SCAN at the searches' cutoff, in our DFT code, 4 runs (111 atoms): 728 to 1,031 s each on 8 vCPUs (AMD EPYC, Intel Xeon).", "relaxations at each charge, in r²SCAN at the searches' cutoff, in our DFT code, 14 runs (111 atoms): 73 to 479 s each on 4 vCPUs (AMD EPYC, AMD EPYC 9755, Intel Xeon).", "relaxations of the film with the guest taken out, in r²SCAN at the searches' cutoff, in our DFT code, 16 runs (110 atoms): 58 to 572 s each on 4 vCPUs (AMD EPYC, AMD EPYC 9755, Intel Xeon).", "single points in r²SCAN, with the search for lower states, in our DFT code, 13 runs (110 atoms): 29 to 134 s each on 8 vCPUs (AMD EPYC, AMD EPYC 9755, Intel Xeon).", "single points in r²SCAN, then r²SCAN+rVV10, then PBEsol, with the search for lower states, in our DFT code, 16 runs (110 to 111 atoms): 32 to 219 s each on 8 vCPUs (AMD EPYC, AMD EPYC 9755, Intel Xeon).", "single points in HSE06, then DD-PBE0, with the search for lower states, in our DFT code, 7 runs (110 to 111 atoms): 12 to 24 s each on one H200.", "single points in HSE06, then DD-PBE0, with the search for lower states, in our DFT code, 9 runs (111 atoms): 13 to 31 s each on one H100.", "the free atom in r²SCAN, in our DFT code (1 atoms): 19 s on 8 vCPUs (AMD EPYC).", "the free atom in r²SCAN+rVV10, in our DFT code (1 atoms): 18 s on 8 vCPUs (AMD EPYC).", "the free atom in PBEsol, in our DFT code (1 atoms): 8 s on 8 vCPUs (AMD EPYC).", "the free atom in HSE06, in our DFT code (1 atoms): 29 s on 8 vCPUs (AMD EPYC).", "the free atom in DD-PBE0, in our DFT code (1 atoms): 29 s on 8 vCPUs (AMD EPYC).", "the guest's own crystal, relaxed in r²SCAN, in our DFT code (2 atoms): 11 s on 8 vCPUs (AMD EPYC).", "the guest's own crystal, relaxed in r²SCAN+rVV10, in our DFT code (2 atoms): 12 s on 8 vCPUs (AMD EPYC).", "the guest's own crystal, relaxed in PBEsol, in our DFT code (2 atoms): 8 s on 8 vCPUs (AMD EPYC)."]}